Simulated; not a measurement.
{"formula": "BaBAsO5", "space_group": "P3_121", "property": "spin–orbit splittings at the band edges", "method": {"name": "r²SCAN with spin–orbit coupling", "program": "dft", "known_error": "In our tests on 11 semiconductors with no atom heavier than tellurium, r²SCAN's split-off energies were typically 5% under the measured ones (in Carrier and Wei, arXiv:cond-mat/0403409), while its gaps are usually too narrow, and its spin splittings have had only one test against measurement (Sakano et al., arXiv:1205.3005)."}, "notes": ["The bands, and so the gap, were made self-consistent with spin–orbit coupling, with no atom moved.", "The remaining notes are on the crystal's structure and ground state.", "The gap in r²SCAN is typically 20 to 30% too narrow, by our tests."], "values": {"r²SCAN_gap_without_the_coupling_eV": 4.58, "r²SCAN_gap_with_the_coupling_eV": 4.58, "valence_top_at": "Γ", "conduction_bottom_at": "Γ", "valence_spin_splitting_meV": 0, "valence_spin_splitting_coefficient_α_eV_Å": "under 0.05", "conduction_spin_splitting_meV": 0, "conduction_spin_splitting_coefficient_α_eV_Å": "under 0.05"}, "structure": {"cell": {"a": 7.32, "c": 7.122}, "sites": [["Ba", "3a", 0.3905, 0, "1/3"], ["B", "3a", 0.9037, 0, "1/3"], ["As", "3b", 0.3951, 0, "5/6"], ["O", "3b", 0.9715, 0, "5/6"], ["O", "6c", 0.1438, 0.3225, 0.023], ["O", "6c", 0.1508, 0.5845, 0.3151]], "relaxed_in": "r²SCAN", "starting_structure": "a measured one from the Crystallography Open Database"}, "ground_state": {"method": "r²SCAN", "program": "dft", "energy_above_hull_meV_per_atom": 0, "magnetic_order": "none"}, "notes_on_the_results": {"notes": ["Without the coupling, neither edge is a threefold level that lies clear of the other bands, so no split-off energy is given.", "Spins at the valence edge: the band's two branches lie within 1 meV of each other. Near Γ they have no splitting that is linear in k, or one with a coefficient under 0.05 eV Å.", "Spins at the conduction edge: the band's two branches lie within 1 meV of each other. Near Γ they have no splitting that is linear in k, or one with a coefficient under 0.05 eV Å.", "The remaining notes are on the crystal's structure and ground state.", "The crystal's relaxation began in space group P3_1 with 24 atoms in the primitive cell, and ended within 0.03 Å of the higher symmetry of space group P3_121."]}, "run_times": {"this_property": ["r²SCAN+SOC single point with band energies (24 atoms, 4×4×4 k-mesh, with a search for the band edges): 3.8 min on 16 vCPUs (AMD EPYC)."]}}